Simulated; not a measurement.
{"material": "amorphous SiO₂/largely crystalline HfO₂ with an oxide layer of 75% Sm and 25% Rb", "family": "dipole layers between amorphous silica and largely crystalline hafnia", "design": {"dopant": "Rb", "codopant": "Sm", "share": 75}, "added_cations_1e14_per_cm2": {"Rb": 1.81, "Sm": 5.44}, "method": "Learned potentials made this structure. NEP89 quenched the two films, and PET-MAD relaxed them, and then, with every mass set to 25 u, melted the middle of the stack at 5000 K, held it at 3200 K for 4.5 ps, cooled it to 1400 K in 9 ps and then to 100 K, and relaxed it. r²SCAN in our DFT code at 500 eV (PAW, Γ point, dipole correction) then relaxed it for up to 12 steps, towards 0.12 eV/Å. Atoms tagged 0 stayed where the potentials put them, and those tagged 2 moved as one body. The undoped stacks' and crystalline oxides' values were calculated beforehand in our DFT code, with the same PAW files. A threshold shift is the vacuum step of a blank, which is the same stack with a layer of HfO₂, less this stack's. The learned potential is poor for open 4f shells, so it melted Y in place of Sm, and only the DFT relaxation tells the two apart. There Sm is trivalent, with its 4f electrons held in the core, so their levels are left out of the gap.", "check_against_measurements": "This method missed its check: for six elements, differences between mean shifts were 0.32 V off, where 0.25 was allowed and predicting no change gives 0.44. That supports a large change's direction, and not its size. The other quantities are unchecked. No measured shift was compared for Rb. No measured shift was compared for Sm.", "limits": "There is no silicon channel, gate metal or fixed charge, and the layer was put at the interface by hand. The potentials have no explicit long-range electrostatics. PET-MAD's energies favour large dipoles more than r²SCAN's do, so it probably exaggerates differences between layers. The slab's free faces can set its gap. The melt's height is fixed by an assumed volume for each oxide, which the added thickness mostly repeats.", "note": "This is one small glass. Its step scatters from glass to glass by 0.6 to 1.2 V, depending on the layer, so only the mean of many is a prediction. A state's shares are as our DFT code divides it among the atoms, and another division would give other shares.", "caution": "Some of these results are doubtful; see the notes after them.", "zero_of_the_shifts": "The blank only adds HfO₂ to HfO₂, which should shift nothing, yet its vacuum step lies 0.26 ± 0.05 V from that of the stack with no layer, for an unknown cause. So the zero of these shifts is unsure by about that much, and those from the blank were mostly more negative than the measured ones.", "threshold_shift_of_all_cells_V": {"mean": -0.799, "standard_error": 0.088, "cells": 126, "mean_from_the_stack_with_no_layer": -0.53}, "r2SCAN": {"vacuum_step_hafnia_less_silica_eV": -1.854, "slab_gap_eV": 3.146, "highest_filled_state_shares": {"O": 0.93, "Si": 0.05, "Hf": 0.0, "Sm": 0.0, "Rb": 0.02}, "lowest_empty_state_shares": {"O": 0.47, "Si": 0.0, "Hf": 0.34, "Sm": 0.19, "Rb": 0.0}, "threshold_shift_V": 0.709, "largest_force_left_eV_per_angstrom": 0.363, "dopants": {"Rb": {"effective_coordination_number": 6.35, "oxygen_bond_angstrom": 3.048, "share_of_its_oxygens_on_Si": 0.93, "share_of_its_oxygens_on_Hf": 0.27}, "Sm": {"effective_coordination_number": 5.6, "oxygen_bond_angstrom": 2.336, "share_of_its_oxygens_on_Si": 0.24, "share_of_its_oxygens_on_Hf": 0.9}}, "Si_O_Si_bridges": 41, "oxygens_on_one_Si": 14, "O_O_bonds": 0}, "structure_from_the_learned_potentials": {"cell_angstrom": [10.5, 10.5, 29.0], "elements": "O O O O O O O O O Si O O Si Si O Si Si Si O O O O O O O Si O O O O O Si O O O O O O O O O O Si Si Si O Si O O O Si O O O Si Si O O Si Si Si O Si O Si Si O O Si O Si Si O Hf O O Hf Hf Hf O O Hf Hf O O O O Hf O O O O Hf Hf Hf Hf Hf O O O O Hf Hf O O O Hf O Hf O O O Hf Hf O O Hf O O Hf O Hf O O O Hf Hf O O O O O O Hf O O O O O O O O O O Sm O O Sm Sm O O O O Sm Sm Sm O Rb Rb O O O", "tags": "011011101101010001010010001001110010000111001101111111010001000001001111211122121221111211221111112221122222122211212222221212211111221222121111111111111111111111", "positions_angstrom": [[2.528, 2.356, 7.613], [2.795, 8.087, 10.566], [9.938, 0.092, 10.499], [9.384, 2.866, 5.34], [6.312, 8.764, 16.27], [9.234, 2.626, 10.958], [6.355, 1.051, 14.97], [5.701, 1.542, 7.998], [4.27, 2.059, 10.303], [2.808, 6.823, 9.502], [9.777, 0.232, 5.61], [4.456, 6.53, 9.14], [1.121, 2.605, 8.387], [6.517, 0.516, 13.446], [4.651, 5.591, 5.07], [5.046, 5.304, 8.224], [5.757, 1.38, 6.385], [9.158, 9.513, 9.611], [10.267, 6.33, 7.426], [3.048, 2.384, 12.687], [6.161, 8.542, 7.728], [0.676, 4.146, 8.23], [3.344, 8.677, 15.953], [8.3, 8.687, 6.058], [2.06, 7.514, 8.211], [2.782, 2.344, 5.994], [3.338, 10.428, 11.598], [6.246, 7.569, 5.285], [6.214, 5.723, 7.193], [9.569, 8.015, 10.099], [2.223, 5.584, 10.25], [7.768, 2.496, 11.626], [2.756, 3.814, 5.306], [6.211, 10.37, 5.911], [6.834, 2.124, 10.357], [10.495, 1.789, 7.545], [9.468, 9.701, 8.064], [2.093, 6.323, 5.901], [4.251, 1.66, 5.772], [5.209, 8.96, 10.363], [1.099, 2.079, 9.927], [7.548, 9.674, 9.743], [6.706, 8.83, 6.231], [8.045, 3.649, 5.926], [3.915, 8.911, 11.363], [2.226, 3.886, 14.98], [3.29, 5.213, 5.889], [4.105, 8.209, 12.822], [6.368, 9.434, 13.495], [7.089, 7.113, 9.772], [3.973, 1.396, 11.757], [5.527, 4.017, 9.098], [7.923, 1.182, 12.784], [8.54, 6.437, 11.912], [1.117, 7.121, 6.94], [3.367, 3.044, 14.155], [1.428, 1.684, 5.345], [7.371, 4.934, 5.098], [9.78, 4.975, 8.192], [10.46, 1.553, 10.97], [6.162, 5.963, 5.587], [6.855, 2.518, 5.95], [9.676, 9.382, 6.493], [8.59, 4.231, 7.366], [10.389, 1.69, 5.914], [6.42, 8.554, 9.36], [3.717, 4.89, 7.419], [0.492, 8.458, 6.248], [2.071, 7.948, 16.795], [9.155, 5.416, 9.606], [5.579, 2.406, 9.38], [8.575, 6.732, 10.359], [3.542, 9.026, 23.93], [9.836, 1.096, 14.217], [7.522, 2.199, 16.986], [4.654, 3.889, 17.32], [1.793, 2.625, 23.5], [1.794, 7.874, 23.497], [5.117, 8.316, 14.616], [7.045, 6.585, 23.866], [4.717, 3.898, 14.067], [3.542, 5.21, 22.399], [5.293, 7.874, 23.498], [6.663, 2.744, 19.605], [8.521, 0.093, 18.227], [10.004, 2.567, 15.486], [5.501, 0.487, 17.843], [0.046, 10.461, 22.399], [8.075, 7.932, 19.467], [7.308, 3.722, 12.515], [0.041, 3.776, 23.923], [5.292, 9.341, 22.11], [8.98, 3.47, 16.968], [5.299, 4.364, 19.266], [5.229, 1.157, 19.695], [8.956, 6.096, 19.729], [9.933, 8.509, 15.418], [3.639, 1.884, 15.321], [0.044, 6.586, 23.866], [3.544, 1.336, 23.872], [1.794, 4.09, 22.108], [2.723, 3.468, 16.912], [8.491, 1.478, 19.732], [8.795, 9.345, 22.106], [1.795, 1.363, 21.918], [8.796, 6.616, 21.912], [8.793, 2.623, 23.492], [0.044, 9.028, 23.924], [7.121, 0.074, 16.712], [7.04, 3.774, 23.919], [5.29, 1.362, 21.912], [7.044, 1.335, 23.863], [9.853, 9.081, 18.802], [1.809, 5.978, 19.551], [5.293, 6.613, 21.914], [3.707, 5.434, 20.21], [5.291, 2.624, 23.493], [8.792, 4.093, 22.105], [8.799, 1.365, 21.91], [0.042, 5.21, 22.398], [1.796, 6.612, 21.914], [7.043, 10.458, 22.397], [10.367, 0.174, 20.111], [3.543, 3.777, 23.925], [1.742, 4.414, 18.304], [7.042, 5.21, 22.397], [3.543, 10.459, 22.403], [5.937, 6.593, 14.669], [1.132, 9.237, 17.406], [8.76, 5.349, 17.905], [0.183, 7.379, 19.439], [9.646, 2.726, 18.746], [1.796, 9.338, 22.106], [8.794, 7.876, 23.494], [6.988, 5.459, 20.306], [3.543, 6.585, 23.869], [0.043, 1.335, 23.869], [5.291, 4.091, 22.103], [3.939, 2.782, 19.596], [7.044, 9.026, 23.923], [8.678, 10.231, 15.181], [0.098, 5.071, 20.34], [5.76, 6.217, 18.256], [9.05, 8.251, 17.115], [5.934, 3.119, 15.68], [2.067, 1.703, 17.547], [3.499, 0.202, 20.236], [5.974, 7.515, 19.906], [7.348, 6.713, 16.643], [7.632, 4.544, 15.652], [8.807, 7.091, 14.738], [0.337, 1.441, 12.528], [2.575, 7.056, 18.021], [2.382, 0.213, 16.027], [1.93, 1.75, 19.74], [7.619, 5.59, 13.602], [6.934, 0.12, 20.327], [0.958, 6.602, 12.398], [4.589, 5.139, 11.658], [0.706, 10.235, 14.749], [1.095, 7.332, 15.666], [5.374, 1.227, 12.556]]}, "structure_after_r2SCAN": {"cell_angstrom": [10.5, 10.5, 29.0], "elements": "O O O O O O O O O Si O O Si Si O Si Si Si O O O O O O O Si O O O O O Si O O O O O O O O O O Si Si Si O Si O O O Si O O O Si Si O O Si Si Si O Si O Si Si O O Si O Si Si O Hf O O Hf Hf Hf O O Hf Hf O O O O Hf O O O O Hf Hf Hf Hf Hf O O O O Hf Hf O O O Hf O Hf O O O Hf Hf O O Hf O O Hf O Hf O O O Hf Hf O O O O O O Hf O O O O O O O O O O Sm O O Sm Sm O O O O Sm Sm Sm O Rb Rb O O O", "tags": "011011101101010001010010001001110010000111001101111111010001000001001111211122121221111211221111112221122222122211212222221212211111221222121111111111111111111111", "positions_angstrom": [[2.528, 2.356, 7.613], [2.843, 8.134, 10.552], [10.127, -0.061, 10.513], [9.384, 2.866, 5.34], [6.503, 8.793, 16.229], [9.404, 2.482, 10.677], [6.688, 1.059, 14.8], [5.701, 1.542, 7.998], [4.372, 2.039, 10.257], [2.818, 6.861, 9.51], [9.777, 0.232, 5.61], [4.462, 6.544, 9.125], [1.121, 2.605, 8.387], [6.776, 0.471, 13.288], [4.651, 5.591, 5.07], [5.046, 5.304, 8.224], [5.757, 1.38, 6.385], [9.226, 9.446, 9.612], [10.267, 6.33, 7.426], [3.403, 2.554, 12.628], [6.161, 8.542, 7.728], [0.676, 4.146, 8.23], [3.619, 8.705, 15.825], [8.3, 8.687, 6.058], [2.06, 7.514, 8.211], [2.782, 2.344, 5.994], [3.409, 10.477, 11.643], [6.246, 7.569, 5.285], [6.214, 5.723, 7.193], [9.594, 7.933, 10.04], [2.285, 5.584, 10.242], [7.967, 2.372, 11.403], [2.756, 3.814, 5.306], [6.211, 10.37, 5.911], [6.952, 2.058, 10.199], [10.495, 1.789, 7.545], [9.468, 9.701, 8.064], [2.093, 6.323, 5.901], [4.251, 1.66, 5.772], [5.243, 9.026, 10.313], [1.275, 1.998, 9.878], [7.622, 9.644, 9.781], [6.706, 8.83, 6.231], [8.045, 3.649, 5.926], [3.969, 8.953, 11.336], [2.759, 4.27, 14.666], [3.29, 5.213, 5.889], [4.281, 8.242, 12.766], [6.613, 9.394, 13.431], [7.09, 7.104, 9.759], [4.156, 1.404, 11.717], [5.568, 4.04, 9.106], [8.146, 1.09, 12.552], [8.506, 6.43, 11.909], [1.117, 7.121, 6.94], [3.874, 3.268, 14.019], [1.428, 1.684, 5.345], [7.371, 4.934, 5.098], [9.78, 4.975, 8.192], [10.626, 1.436, 10.862], [6.162, 5.963, 5.587], [6.855, 2.518, 5.95], [9.676, 9.382, 6.493], [8.59, 4.231, 7.366], [10.389, 1.69, 5.914], [6.462, 8.566, 9.351], [3.717, 4.89, 7.419], [0.492, 8.458, 6.248], [2.319, 8.005, 16.6], [9.159, 5.372, 9.623], [5.648, 2.425, 9.339], [8.567, 6.7, 10.362], [3.764, 8.983, 23.635], [10.142, 1.142, 14.116], [8.099, 2.081, 16.897], [4.694, 4.021, 17.287], [2.015, 2.582, 23.205], [2.016, 7.831, 23.203], [5.295, 8.332, 14.537], [7.267, 6.542, 23.572], [5.356, 3.888, 13.987], [3.764, 5.167, 22.104], [5.515, 7.83, 23.204], [6.888, 2.747, 19.308], [8.775, -0.012, 18.035], [10.468, 2.685, 15.312], [5.767, 0.836, 17.404], [0.269, 10.418, 22.104], [8.233, 7.855, 19.001], [7.613, 3.626, 12.266], [0.263, 3.733, 23.628], [5.514, 9.298, 21.815], [9.405, 3.509, 16.806], [5.468, 4.422, 19.185], [5.328, 1.161, 19.407], [9.142, 6.134, 19.52], [10.121, 8.434, 15.031], [3.915, 2.156, 15.249], [0.266, 6.543, 23.571], [3.766, 1.293, 23.577], [2.016, 4.047, 21.813], [2.878, 3.686, 16.648], [8.59, 1.48, 19.396], [9.017, 9.302, 21.811], [2.017, 1.32, 21.623], [9.018, 6.572, 21.617], [9.015, 2.58, 23.198], [0.266, 8.985, 23.629], [7.469, 0.011, 16.478], [7.262, 3.731, 23.624], [5.512, 1.318, 21.617], [7.266, 1.292, 23.568], [10.27, 9.156, 18.522], [1.977, 6.068, 19.356], [5.515, 6.57, 21.62], [3.832, 5.45, 19.99], [5.513, 2.581, 23.198], [9.014, 4.05, 21.81], [9.021, 1.322, 21.615], [0.265, 5.166, 22.103], [2.018, 6.569, 21.62], [7.265, 10.415, 22.102], [10.613, 0.189, 19.864], [3.765, 3.734, 23.631], [1.842, 4.444, 18.133], [7.264, 5.167, 22.103], [3.765, 10.416, 22.109], [6.009, 6.604, 14.696], [1.512, 9.295, 17.33], [9.184, 5.348, 17.718], [0.376, 7.445, 19.328], [10.016, 2.693, 18.64], [2.018, 9.295, 21.811], [9.016, 7.833, 23.2], [7.251, 5.406, 20.045], [3.765, 6.542, 23.575], [0.266, 1.292, 23.575], [5.513, 4.048, 21.809], [4.136, 2.798, 19.535], [7.266, 8.983, 23.628], [8.937, 10.218, 14.935], [0.32, 5.044, 20.074], [5.888, 6.218, 18.127], [9.452, 8.328, 16.808], [6.163, 2.926, 15.975], [2.281, 1.92, 17.385], [3.934, -0.105, 19.964], [6.096, 7.776, 19.634], [7.63, 6.745, 16.579], [7.9, 4.431, 15.659], [8.969, 6.964, 14.59], [0.54, 1.531, 12.416], [2.764, 7.014, 17.765], [2.721, 0.336, 15.928], [1.699, 2.338, 19.51], [7.522, 5.371, 13.551], [7.087, 0.063, 20.006], [0.725, 5.07, 12.343], [4.677, 5.35, 11.611], [0.99, 10.324, 14.632], [1.327, 7.431, 15.471], [5.571, 1.142, 12.453]]}, "notes_on_the_results": {"known_limit": "Where our DFT code holds a lanthanide's 4f shell in the core, it uses pslibrary's PAW files with an added f projector. That projector was set by agreement with VASP, so a repeat in VASP isn't wholly independent. "}, "run_times": ["melt and quench of 2 cells with the learned potential PET-MAD, 64 runs (162 atoms): 2,104 to 6,999 s each on 4 vCPUs (AMD EPYC, Intel Xeon).", "r²SCAN relaxation in our DFT code, 127 runs (162 atoms): 196 to 1,359 s each on 16 vCPUs (AMD EPYC, Intel Xeon).", "HSE06 single point in our DFT code, 4 runs (162 atoms): 490 to 1,117 s each on 16 vCPUs (AMD EPYC, Intel Xeon)."]}